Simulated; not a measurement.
{"material": "amorphous SiO₂/largely crystalline HfO₂ with an oxide layer of 75% Y and 25% Mg", "family": "dipole layers between amorphous silica and largely crystalline hafnia", "design": {"dopant": "Mg", "codopant": "Y", "share": 75}, "added_cations_1e14_per_cm2": {"Mg": 1.81, "Y": 5.44}, "method": "Learned potentials made this structure. NEP89 quenched the two films, and PET-MAD relaxed them, and then, with every mass set to 25 u, melted the middle of the stack at 5000 K, held it at 3200 K for 4.5 ps, cooled it to 1400 K in 9 ps and then to 100 K, and relaxed it. r²SCAN at 500 eV (PAW, Γ point, dipole correction) then relaxed it for up to 12 steps, towards 0.12 eV/Å. Atoms tagged 0 stayed where the potentials put them, and those tagged 2 moved as one body. The undoped stacks' and crystalline oxides' values were calculated beforehand in the DFT code, with the same PAW files. A threshold shift is the vacuum step of a blank, which is the same stack with a layer of HfO₂, less this stack's.", "check_against_measurements": "This method missed its check: for six elements, differences between mean shifts were 0.32 V off, where 0.25 was allowed and predicting no change gives 0.44. That supports a large change's direction, and not its size. The other quantities are unchecked. Measured with Y alone, in other stacks: −0.14 V for 0.1 nm of its oxide, and −0.22 V for 0.7 nm (Zheng et al., IEEE Transactions on Electron Devices, 2022).", "limits": "There is no silicon channel, gate metal or fixed charge, and the layer was put at the interface by hand. The potentials have no explicit long-range electrostatics. PET-MAD's energies favour large dipoles more than r²SCAN's do, so it probably exaggerates differences between layers. The slab's free faces can set its gap. The melt's height is fixed by an assumed volume for each oxide, which the added thickness mostly repeats.", "note": "This is one small glass. Its step scatters from glass to glass by 0.6 to 1.2 V, depending on the layer, so only the mean of many is a prediction. A state's shares are as the DFT code divides it among the atoms, and another division would give other shares.", "zero_of_the_shifts": "The blank only adds HfO₂ to HfO₂, which should shift nothing, yet its vacuum step lies 0.26 ± 0.05 V from that of the stack with no layer, for an unknown cause. So the zero of these shifts is unsure by about that much, and those from the blank were mostly more negative than the measured ones.", "threshold_shift_of_all_cells_V": {"mean": -0.417, "standard_error": 0.074, "cells": 127, "mean_from_the_stack_with_no_layer": -0.151}, "r2SCAN": {"vacuum_step_hafnia_less_silica_eV": -1.837, "slab_gap_eV": 4.496, "highest_filled_state_shares": {"O": 0.95, "Si": 0.0, "Hf": 0.05, "Y": 0.0, "Mg": 0.0}, "lowest_empty_state_shares": {"O": 0.4, "Si": 0.0, "Hf": 0.6, "Y": 0.0, "Mg": 0.0}, "threshold_shift_V": 0.821, "largest_force_left_eV_per_angstrom": 0.088, "dopants": {"Mg": {"effective_coordination_number": 4.37, "oxygen_bond_angstrom": 1.983, "share_of_its_oxygens_on_Si": 0.62, "share_of_its_oxygens_on_Hf": 0.62}, "Y": {"effective_coordination_number": 4.63, "oxygen_bond_angstrom": 2.228, "share_of_its_oxygens_on_Si": 0.67, "share_of_its_oxygens_on_Hf": 0.46}}, "Si_O_Si_bridges": 37, "oxygens_on_one_Si": 22, "O_O_bonds": 0}, "structure_from_the_learned_potentials": {"cell_angstrom": [10.5, 10.5, 29.0], "elements": "O Si O O O Si Si Si Si O O Si O O O O Si O O O O O O Si O Si O O O O O Si O O O O Si O O Si O O Si O Si Si O O O Si Si Si Si O Si Si O Si O O O Si Si O O O O O O O O O O Hf O O O Hf Hf Hf O O O Hf O O O O Hf Hf Hf Hf O Hf Hf O O O O O Hf Hf O O O Hf Hf Hf O O O O O O O Hf O O O O O O O Hf O O Hf Hf Hf O O Hf O O O O Hf O O O O O O Hf Y O O O Y O O Mg Y Mg O O O O Y O Y Y O", "tags": "1001110111111100000110001101011101111010101110000101000111010000011100012222111221212111111121221122212122212222111211122112121221112211221122121111111111111111111", "positions_angstrom": [[3.559, 6.384, 12.751], [4.524, 10.298, 5.85], [1.972, 4.996, 6.396], [3.345, 10.19, 10.067], [3.275, 5.772, 15.61], [4.277, 9.444, 14.804], [3.104, 3.962, 6.967], [1.646, 2.21, 11.403], [6.219, 7.768, 10.079], [1.037, 8.844, 9.874], [9.625, 5.974, 15.604], [2.022, 9.632, 10.829], [3.19, 8.327, 14.462], [7.481, 4.418, 10.857], [4.598, 0.019, 7.488], [3.506, 0.895, 5.187], [0.924, 6.164, 6.862], [7.426, 4.479, 6.244], [9.435, 8.549, 8.56], [2.534, 2.669, 10.126], [7.144, 8.278, 11.282], [1.912, 10.171, 6.792], [0.801, 6.593, 8.431], [9.848, 1.529, 6.195], [0.193, 0.908, 13.926], [9.195, 4.704, 14.674], [3.828, 8.836, 5.626], [6.812, 3.133, 13.175], [4.62, 3.964, 6.3], [2.437, 2.529, 12.753], [1.885, 5.127, 10.693], [0.01, 7.644, 9.415], [3.237, 8.404, 8.145], [5.682, 9.429, 13.973], [6.033, 5.712, 12.633], [5.533, 6.557, 16.892], [2.526, 7.517, 13.233], [7.57, 10.186, 7.444], [8.468, 5.226, 13.238], [2.565, 8.672, 6.671], [1.266, 0.546, 11.284], [9.697, 3.078, 6.601], [7.136, 4.493, 12.449], [4.868, 7.06, 10.669], [4.655, 5.877, 11.717], [2.15, 1.126, 6.07], [9.974, 0.565, 7.508], [9.91, 5.659, 6.478], [6.497, 2.114, 6.831], [3.014, 4.239, 9.997], [7.138, 0.727, 6.26], [9.694, 10.405, 14.703], [8.919, 4.444, 6.949], [8.658, 4.427, 8.568], [4.135, 9.626, 8.773], [7.285, 4.948, 9.304], [5.578, 8.995, 9.243], [4.514, 5.357, 16.543], [6.092, 4.233, 8.446], [2.282, 8.688, 12.12], [2.488, 2.455, 6.966], [8.942, 10.105, 8.326], [6.124, 3.7, 6.902], [1.508, 7.546, 6.188], [8.492, 1.073, 5.415], [7.006, 6.553, 9.275], [8.836, 0.25, 9.83], [9.983, 6.851, 10.709], [3.309, 4.565, 8.432], [6.03, 0.002, 5.314], [0.724, 1.404, 5.338], [4.364, 4.5, 10.926], [3.56, 2.776, 21.995], [5.31, 3.893, 22.276], [0.063, 5.303, 21.794], [5.304, 5.264, 23.745], [3.878, 4.6, 17.958], [7.096, 10.481, 19.714], [7.198, 5.324, 19.598], [7.063, 1.31, 23.386], [7.061, 0.053, 21.804], [8.584, 1.235, 19.139], [1.809, 0.014, 23.758], [5.335, 2.99, 18.158], [7.058, 8.027, 21.987], [5.233, 9.349, 20.12], [1.75, 9.428, 20.161], [6.925, 9.325, 18.058], [1.332, 5.466, 15.577], [3.514, 0.438, 19.755], [10.405, 5.414, 19.618], [1.677, 2.872, 18.322], [3.548, 5.304, 21.794], [9.59, 7.817, 16.684], [8.814, 3.892, 22.279], [8.807, 5.266, 23.746], [1.739, 1.426, 19.876], [5.466, 1.346, 19.44], [8.816, 0.014, 23.756], [5.311, 0.015, 23.759], [5.308, 9.145, 22.286], [3.601, 5.599, 19.726], [3.557, 0.052, 21.802], [3.385, 9.674, 18.199], [0.063, 2.777, 21.997], [3.554, 6.555, 23.38], [1.811, 3.894, 22.283], [10.425, 0.174, 19.539], [0.062, 0.054, 21.798], [0.056, 8.028, 21.99], [5.314, 2.457, 23.805], [1.803, 7.707, 23.809], [8.835, 4.242, 20.261], [8.347, 3.632, 15.491], [10.454, 9.096, 18.159], [3.562, 1.307, 23.386], [7.149, 3.864, 18.208], [0.011, 4.125, 18.107], [8.823, 6.438, 18.814], [1.813, 2.456, 23.813], [5.308, 7.704, 23.808], [5.608, 6.637, 19.61], [10.406, 9.128, 15.402], [7.055, 6.557, 23.375], [0.341, 1.451, 17.829], [7.053, 5.303, 21.79], [5.203, 8.127, 18.232], [8.808, 9.145, 22.282], [0.062, 1.306, 23.386], [7.935, 8.154, 15.59], [8.818, 9.47, 20.241], [1.794, 8.197, 18.538], [7.064, 2.778, 21.992], [8.804, 7.707, 23.806], [1.527, 6.674, 19.806], [1.962, 4.159, 19.983], [1.806, 9.145, 22.283], [3.556, 8.028, 21.996], [8.815, 0.744, 15.814], [5.232, 4.114, 20.074], [1.807, 5.265, 23.756], [8.812, 2.457, 23.812], [0.971, 6.92, 17.006], [0.056, 6.559, 23.379], [9.486, 0.844, 11.706], [4.901, 9.225, 16.317], [1.772, 3.538, 16.237], [0.183, 4.228, 14.174], [1.905, 1.973, 14.668], [6.024, 1.559, 16.633], [8.669, 9.95, 13.454], [6.521, 2.956, 15.102], [0.222, 5.226, 11.902], [4.18, 0.522, 16.856], [5.253, 3.992, 16.081], [0.111, 2.798, 11.466], [3.519, 0.403, 15.001], [3.465, 7.114, 18.364], [6.971, 10.074, 15.998], [3.474, 1.903, 17.99], [7.348, 8.111, 13.334], [8.957, 2.574, 17.433], [1.252, 6.616, 13.701]]}, "structure_after_r2SCAN": {"cell_angstrom": [10.5, 10.5, 29.0], "elements": "O Si O O O Si Si Si Si O O Si O O O O Si O O O O O O Si O Si O O O O O Si O O O O Si O O Si O O Si O Si Si O O O Si Si Si Si O Si Si O Si O O O Si Si O O O O O O O O O O Hf O O O Hf Hf Hf O O O Hf O O O O Hf Hf Hf Hf O Hf Hf O O O O O Hf Hf O O O Hf Hf Hf O O O O O O O Hf O O O O O O O Hf O O Hf Hf Hf O O Hf O O O O Hf O O O O O O Hf Y O O O Y O O Mg Y Mg O O O O Y O Y Y O", "tags": "1001110111111100000110001101011101111010101110000101000111010000011100012222111221212111111121221122212122212222111211122112121221112211221122121111111111111111111", "positions_angstrom": [[3.451, 6.53, 12.62], [4.524, 10.298, 5.85], [1.972, 4.996, 6.396], [3.325, 10.208, 10.051], [3.056, 5.893, 15.406], [4.084, 9.504, 14.604], [3.104, 3.962, 6.967], [1.486, 2.237, 11.277], [6.206, 7.747, 9.991], [1.05, 8.857, 9.78], [9.422, 6.041, 15.459], [1.952, 9.696, 10.76], [2.959, 8.385, 14.413], [7.427, 4.535, 10.795], [4.598, 0.019, 7.488], [3.506, 0.895, 5.187], [0.924, 6.164, 6.862], [7.426, 4.479, 6.244], [9.435, 8.549, 8.56], [2.417, 2.673, 10.028], [7.12, 8.197, 11.216], [1.912, 10.171, 6.792], [0.801, 6.593, 8.431], [9.848, 1.529, 6.195], [0.022, 0.891, 13.796], [8.999, 4.774, 14.545], [3.828, 8.836, 5.626], [6.689, 3.17, 13.003], [4.62, 3.964, 6.3], [2.239, 2.625, 12.635], [1.784, 5.122, 10.631], [0.012, 7.658, 9.391], [3.237, 8.404, 8.145], [5.466, 9.394, 13.752], [5.879, 5.754, 12.587], [5.357, 6.656, 16.654], [2.356, 7.578, 13.146], [7.57, 10.186, 7.444], [8.287, 5.336, 13.142], [2.565, 8.672, 6.671], [1.152, 0.586, 11.179], [9.697, 3.078, 6.601], [7.0, 4.567, 12.349], [4.848, 6.995, 10.507], [4.528, 5.916, 11.632], [2.15, 1.126, 6.07], [9.974, 0.565, 7.508], [9.91, 5.659, 6.478], [6.497, 2.114, 6.831], [2.928, 4.232, 9.969], [7.138, 0.727, 6.26], [9.528, 10.412, 14.621], [8.919, 4.444, 6.949], [8.658, 4.427, 8.568], [4.135, 9.626, 8.773], [7.279, 5.003, 9.236], [5.579, 9.025, 9.237], [4.313, 5.48, 16.307], [6.092, 4.233, 8.446], [2.139, 8.79, 12.084], [2.488, 2.455, 6.966], [8.942, 10.105, 8.326], [6.124, 3.7, 6.902], [1.508, 7.546, 6.188], [8.492, 1.073, 5.415], [7.016, 6.6, 9.125], [8.779, 0.242, 9.815], [9.953, 6.895, 10.683], [3.309, 4.565, 8.432], [6.03, 0.002, 5.314], [0.724, 1.404, 5.338], [4.238, 4.488, 10.944], [3.352, 2.942, 21.712], [5.102, 4.058, 21.994], [-0.144, 5.468, 21.512], [5.096, 5.429, 23.462], [3.681, 4.758, 17.73], [6.898, 10.632, 19.434], [6.993, 5.46, 19.318], [6.855, 1.475, 23.103], [6.853, 0.219, 21.521], [8.395, 1.396, 18.945], [1.601, 0.179, 23.475], [5.128, 3.14, 17.92], [6.85, 8.192, 21.704], [5.022, 9.494, 19.83], [1.569, 9.588, 19.894], [6.752, 9.483, 17.786], [1.122, 5.541, 15.439], [3.306, 0.583, 19.476], [10.256, 5.585, 19.32], [1.479, 3.004, 18.094], [3.341, 5.469, 21.512], [9.301, 7.82, 16.616], [8.606, 4.057, 21.996], [8.599, 5.432, 23.464], [1.554, 1.59, 19.646], [5.267, 1.49, 19.179], [8.608, 0.18, 23.473], [5.103, 0.18, 23.476], [5.1, 9.31, 22.004], [3.402, 5.794, 19.462], [3.35, 0.218, 21.52], [3.136, 9.853, 17.905], [-0.145, 2.942, 21.714], [3.346, 6.72, 23.097], [1.603, 4.06, 22.0], [10.222, 0.304, 19.286], [-0.146, 0.22, 21.516], [-0.151, 8.194, 21.707], [5.106, 2.622, 23.523], [1.595, 7.872, 23.527], [8.657, 4.456, 19.969], [8.118, 3.704, 15.316], [10.255, 9.217, 17.958], [3.354, 1.473, 23.103], [6.946, 3.994, 17.954], [-0.179, 4.258, 17.831], [8.634, 6.61, 18.466], [1.605, 2.622, 23.53], [5.101, 7.87, 23.525], [5.418, 6.787, 19.357], [10.204, 9.11, 15.278], [6.848, 6.723, 23.092], [0.153, 1.576, 17.603], [6.845, 5.468, 21.508], [5.044, 8.27, 17.967], [8.601, 9.31, 22.0], [-0.145, 1.471, 23.104], [7.701, 8.189, 15.486], [8.602, 9.604, 19.966], [1.608, 8.358, 18.275], [6.857, 2.943, 21.709], [8.596, 7.872, 23.524], [1.379, 6.85, 19.595], [1.729, 4.337, 19.712], [1.599, 9.31, 22.0], [3.348, 8.193, 21.713], [8.685, 0.797, 15.726], [5.05, 4.27, 19.807], [1.599, 5.43, 23.474], [8.604, 2.623, 23.53], [0.733, 6.942, 16.917], [-0.151, 6.724, 23.097], [9.302, 0.899, 11.678], [4.74, 9.354, 16.11], [1.628, 3.628, 16.04], [-0.027, 4.262, 14.055], [1.714, 2.026, 14.519], [5.849, 1.665, 16.39], [8.402, 10.01, 13.441], [6.295, 3.049, 14.905], [0.094, 5.202, 11.796], [4.025, 0.661, 16.608], [5.026, 4.099, 15.852], [-0.051, 2.815, 11.332], [3.367, 0.486, 14.754], [3.29, 7.291, 18.1], [6.798, 10.192, 15.68], [3.282, 2.049, 17.734], [7.173, 8.035, 13.265], [8.758, 2.679, 17.223], [1.092, 6.64, 13.554]]}, "run_times": ["melt and quench of 2 cells with the learned potential PET-MAD, 64 runs (163 atoms): 2,088 to 6,359 s each on 4 vCPUs (AMD EPYC, Intel Xeon).", "r²SCAN relaxation, 127 runs (163 atoms): 118 to 863 s each on 16 vCPUs (AMD EPYC, Intel Xeon).", "HSE06 single point, 4 runs (163 atoms): 732 to 803 s each on 16 vCPUs (AMD EPYC, Intel Xeon)."]}